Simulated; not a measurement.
{"formula": "Cu2CdSiS4", "space_group": "Pmn2_1", "property": "surface energy and band edges", "of": {"face": "(0 1 0)", "termination": "2 S, with 2 Cu at 0.10 Å beneath it as cut"}, "method": {"name": "r²SCAN on a slab, with HSE06 for the band edges that are marked so", "program": "dft", "known_error": "In our tests on ten faces, ionisation energies were on average 0.4 eV off in HSE06 and 0.8 in r²SCAN, and up to 1.1 and 1.7 too low (MgO), and seven faces' affinities 0.3 and 0.4 eV off on average, and up to 0.9 and 1.2; the surface energy is untested."}, "notes": ["The cut breaks 8.4 Cu–S (2.32 Å) bonds per nm², for the two new faces together.", "The slab is bare and stoichiometric. A learned potential (PET-OMat) chose its cut and starting positions, from which r²SCAN relaxed it, with its middle held. A reconstruction may have been missed.", "The remaining notes are on the crystal's structure and ground state.", "r²SCAN puts Cu's and Ag's filled d levels too high, so such a compound's gap is typically 0.6 to 1.1 eV too narrow, and can close."], "structure": {"cell": {"a": 7.61, "b": 6.439, "c": 6.241}, "sites": [["Cu", "4b", 0.2485, 0.1752, 0], ["Cd", "2a", 0, 0.3469, 0.4969], ["Si", "2a", 0, 0.6809, 0.9934], ["S", "2a", 0, 0.3589, 0.9041], ["S", "2a", 0, 0.7086, 0.3359], ["S", "4b", 0.2238, 0.8405, 0.8653]], "relaxed_in": "r²SCAN", "starting_structure": "a calculated one from the Materials Project", "slab": {"atoms": 48, "thickness_A": 19.3, "surface_cell": {"a": 6.24, "b": 7.61, "gamma": 90.0}}}, "values": {"surface_energy_J_per_m2": 0.24, "ionisation_energy_eV": 5.21, "electron_affinity_eV": 3.77, "ionisation_energy_hse06_eV": 5.89, "electron_affinity_hse06_eV": 3.55, "gap_at_face_eV": 1.44, "tensile_surface_stress_averaged_over_directions_N_per_m": 0.2, "outer_atoms_move_out_from_slab_middle_A": {"S": 0.06}}, "ground_state": {"method": "r²SCAN", "program": "dft", "energy_above_hull_meV_per_atom": 0, "magnetic_order": "none"}, "run_times": {"this_property": ["The learned potential PET-OMat, first guess at the structure, which DFT may not use (16 atoms): 9 s on 4 vCPUs (Intel Xeon).", "The learned potential PET-OMat, screening and relaxations of candidate slabs, 3 runs (at most 128 atoms): from 59 s (1 face) to 5.2 min (14 faces) on 16 vCPUs (Intel Xeon), summing to 8.3 min.", "r²SCAN relaxation in a fixed cell, 6 runs (cell with vacuum): from 65 s (32 atoms, 9 k-points, 4 steps) to 11 min (96 atoms, 3 k-points, 5 steps) on 16 vCPUs, summing to 25 min.", "r²SCAN single point, 7 runs: from 20 s (16 atoms, 48 k-points) to 2.2 min (64 atoms, 2 k-points, cell with vacuum) on 4 vCPUs, summing to 7.7 min.", "r²SCAN single point, 5 runs (cell with vacuum): from 33 s (48 atoms, 12 k-points) to 6.6 min (96 atoms, 8 k-points) on 16 vCPUs (AMD EPYC), summing to 13 min.", "r²SCAN single point with band energies, 3 runs (cell with vacuum): from 2.3 min (48 atoms, 12 k-points, bands at 16 k-points) to 18 min (96 atoms, 8 k-points, bands at 14 k-points) on 16 vCPUs (AMD EPYC), summing to 29 min.", "r²SCAN single point with band energies, 2 runs (16 atoms, bands at 1 k-point): 19 s (36 k-points) and 25 s (54 k-points) on 4 vCPUs (AMD EPYC).", "HSE06 single point with band energies (16 atoms, 54 k-points, bands at 1 k-point): 2.1 min on 16 vCPUs (AMD EPYC).", "HSE06 single point, 2 runs (4 k-points, cell with vacuum): 5.0 min (32 atoms) and 63 min (48 atoms) on 16 vCPUs (AMD EPYC).", "HSE06 single point (64 atoms, 2 k-points, cell with vacuum): 15 min on 32 vCPUs (Intel Xeon).", "Together these used 47 vCPU-hours.", "These runs were for 3 cuts of its faces together."]}}